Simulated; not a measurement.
{"formula": "Ba5Ga6H2", "space_group": "P-3c1", "property": "electric field gradients and quadrupole couplings", "method": {"name": "r²SCAN", "program": "dft", "known_error": "In our tests on 74 crystals, 83 quadrupole couplings of various elements lay typically 10% from the measured ones, and within 25% four times in five, though small ones can be far off."}, "notes": ["The gradients are for atoms at rest. Vzz is the tensor's principal value of largest size. A coupling is the size of eQVzz/h, for the isotope's tabulated quadrupole moment Q (Stone, IAEA, INDC(NDS)-0833, 2021). A site's number counts its element's sites in the structure's order.", "Our tests had no ²H."], "values": {"sites": {"Ba1": {"Vzz_1e21_V_per_m2": 0.124, "asymmetry": 0.0, "isotope": "137Ba", "quadrupole_coupling_size_MHz": 0.709, "highest_NQR_line_MHz": 0.355}, "Ba2": {"Vzz_1e21_V_per_m2": -8.92, "asymmetry": 0.19, "isotope": "137Ba", "quadrupole_coupling_size_MHz": 50.9, "highest_NQR_line_MHz": 25.6}, "Ga": {"Vzz_1e21_V_per_m2": -4.51, "asymmetry": 0.21, "Vzz_axis": "at 41° to its shortest bond (to Ga)", "isotope": "69Ga", "quadrupole_coupling_size_MHz": 18.6, "highest_NQR_line_MHz": 9.38}, "H": {"Vzz_1e21_V_per_m2": -0.053, "asymmetry": 0.0, "isotope": "2H", "quadrupole_coupling_size_MHz": 0.0036, "highest_NQR_line_MHz": 0.0027}}}, "structure": {"cell": {"a": 7.78, "c": 14.472}, "sites": [["Ba", "4d", "1/3", "2/3", 0.018], ["Ba", "6f", 0.3528, 0, 0.25], ["Ga", "12g", 0.0167, 0.2066, 0.9237], ["H", "4d", "1/3", "2/3", 0.2034]], "relaxed_in": "r²SCAN", "starting_structure": "a calculated one from the Materials Project"}, "ground_state": {"method": "r²SCAN", "program": "dft", "energy_above_hull_meV_per_atom": 0, "magnetic_order": "none"}, "notes_on_the_results": {"notes": ["By Löwdin's projections, Ga's p orbital along the axis of Vzz holds 0.82 electrons, and the two across it 0.67 each on average. These counts move charge from anions to cations, so they compare only between sites with like neighbours, and to about 0.03 electron. In our tests an imbalance of under 0.2 electron followed the gradient poorly.", "The remaining notes are on the crystal's structure and ground state.", "The crystal's relaxation began in space group P3c1 with 26 atoms in the primitive cell, and ended within 0.03 Å of the higher symmetry of space group P-3c1.", "At its size, the gap in r²SCAN is typically 20 to 40% too narrow, by our tests, and can be under half the real one."]}, "run_times": {"this_property": ["r²SCAN single point with electric field gradients (26 atoms, 75 k-points): 13 s on 16 vCPUs (AMD EPYC).", "r²SCAN single point (26 atoms, 75 k-points): 17 s on 16 vCPUs (AMD EPYC).", "Together these used 8.0 vCPU-minutes."]}}